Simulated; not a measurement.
{"formula": "C14H11Br2N3O2", "space_group": "P-1", "property": "spin–orbit splittings at the band edges", "method": {"name": "r²SCAN with spin–orbit coupling", "program": "dft", "known_error": "In our tests on 11 semiconductors with no atom heavier than tellurium, r²SCAN's split-off energies were typically 5% under the measured ones (in Carrier and Wei, arXiv:cond-mat/0403409), while its gaps are usually too narrow, and its spin splittings have had only one test against measurement (Sakano et al., arXiv:1205.3005)."}, "notes": ["The bands, and so the gap, were made self-consistent with spin–orbit coupling, with no atom moved.", "The crystal has an inversion, which with time reversal keeps every level twofold, so no band's spins are split.", "Coordinates of k are in the reciprocal axes of the conventional cell.", "The remaining notes are on the crystal's structure and ground state.", "In a crystal of molecules, the gap in r²SCAN+rVV10 was typically 35 to 45% narrower than by G₀W₀ in our tests."], "values": {"r²SCAN_gap_without_the_coupling_eV": 2.72, "r²SCAN_gap_with_the_coupling_eV": 2.72, "valence_top_at": "zone-boundary point k = (0.5, 0, 0)", "conduction_bottom_at": "near k = (−0.08, 0.42, 0.33)", "valence_spin_splitting_meV": 0, "valence_spin_splitting_coefficient_α_eV_Å": 0, "conduction_spin_splitting_meV": 0, "conduction_spin_splitting_coefficient_α_eV_Å": 0}, "structure": {"cell": {"a": 6.958, "b": 7.984, "c": 15.113, "alpha": 77.97, "beta": 86.81, "gamma": 63.68}, "sites": [["C", "2i", 0.0383, 0.0007, 0.1865], ["C", "2i", 0.0162, 0.3752, 0.6299], ["C", "2i", 0.0644, 0.8056, 0.8018], ["C", "2i", 0.1187, 0.6846, 0.968], ["C", "2i", 0.1618, 0.6501, 0.8804], ["C", "2i", 0.1775, 0.5744, 0.4148], ["C", "2i", 0.1764, 0.6613, 0.4865], ["C", "2i", 0.1907, 0.1565, 0.5301], ["C", "2i", 0.2003, 0.2394, 0.6004], ["C", "2i", 0.2082, 0.5378, 0.043], ["C", "2i", 0.3012, 0.4658, 0.8687], ["C", "2i", 0.3427, 0.3563, 0.0293], ["C", "2i", 0.3779, 0.3621, 0.3189], ["C", "2i", 0.3924, 0.3185, 0.9431], ["H", "2i", -0.009, 0.8762, 0.5978], ["H", "2i", 0.0253, 0.4407, 0.6844], ["H", "2i", 0.0127, 0.827, 0.9784], ["H", "2i", 0.1728, 0.5668, 0.1102], ["H", "2i", 0.2791, 0.2855, 0.3275], ["H", "2i", 0.3244, 0.6217, 0.5235], ["H", "2i", 0.3317, 0.0484, 0.5064], ["H", "2i", 0.3404, 0.4384, 0.8012], ["H", "2i", 0.3254, 0.4741, 0.2577], ["H", "2i", 0.502, 0.1768, 0.9339], ["H", "2i", 0.4547, 0.737, 0.6851], ["O", "2i", 0.0203, 0.0715, 0.3441], ["O", "2i", 0.3694, 0.4431, 0.396], ["N", "2i", 0.0033, 0.2086, 0.4877], ["N", "2i", 0.0699, 0.7699, 0.7216], ["N", "2i", 0.1236, 0.8429, 0.1795], ["Br", "2i", 0.4602, 0.1524, 0.1315], ["Br", "2i", 0.472, 0.1707, 0.6534]], "relaxed_in": "r²SCAN+rVV10", "starting_structure": "a measured one from the Crystallography Open Database"}, "ground_state": {"method": "r²SCAN+rVV10", "program": "dft", "energy_above_hull_meV_per_atom": 404, "magnetic_order": "none"}, "notes_on_the_results": {"notes": ["Without the coupling, neither edge is a threefold level that lies clear of the other bands, so no split-off energy is given."]}, "run_times": {"this_property": ["r²SCAN single point, 2 runs (64 atoms): 9 s (18 k-points) and 42 s (72 k-points) on 16 vCPUs (Intel Xeon).", "r²SCAN single point with band energies, 2 runs (64 atoms, 18 k-points): 48 s (bands at 83 k-points) and 51 s (bands at 67 k-points) on 16 vCPUs (Intel Xeon).", "r²SCAN+SOC single point with band energies (64 atoms, 18 k-points, with a search for the band edges over many further k-points): 84 s on 16 vCPUs (Intel Xeon).", "Together these used 62 vCPU-minutes."]}}